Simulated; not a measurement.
{"formula": "Zr2TiRh5", "space_group": "Pbam", "property": "relaxed structure and formation energy", "method": {"name": "r²SCAN", "program": "dft", "known_error": "On alloys and other crystals with few anions or none in our tests, it missed measured formation enthalpies by 0.05 eV per atom and volumes by 1.5% on average. Its competing phases and elements may have used any of our builds. Put on one zero, their energies agreed within 0.13 meV per atom in nine of ten, but about one magnetic run in fifty ended in another state."}, "notes": ["A learned potential took the relaxation's first steps, and DFT finished it. No distortion of lower symmetry was looked for, except any that an order of spins or orbitals brings, so the crystal may be unstable against one.", "The hull is built from a list of measured and predicted phases of these elements, in the same method. Most of those were relaxed by a learned potential and then loosely by DFT, which in a few left the potential's cell as it was.", "In our tests the cohesive energies of 22 transition metals missed by 0.4 eV per atom on average, and a compound carries its elements' errors in proportion.", "The states at the Fermi level are averaged over about 0.1 eV.", "A label such as Rh1 counts that element's sites, in the structure's order.", "The formation energy is relative to ω-Zr (lower in r²SCAN than its usual form), ω-Ti (lower in r²SCAN than its usual form) and fcc Rh.", "Our list of phases has no other structure of this formula, so none was compared."], "structure": {"cell": {"a": 5.554, "b": 10.811, "c": 4.175}, "sites": [["Zr", "4g", 0.1621, 0.3557, 0], ["Ti", "2b", 0, 0, 0.5], ["Rh", "2d", 0, 0.5, 0.5], ["Rh", "4g", 0.1789, 0.1034, 0], ["Rh", "4h", 0.0905, 0.7607, 0.5]], "relaxed_in": "r²SCAN", "before_relaxation": {"source": "a guess, made by putting other elements into another crystal's structure, and relaxing or resizing it with learned potentials", "space_group": "Pbam", "cell": {"a": 5.569, "b": 10.757, "c": 4.193}, "sites": [["Zr", "4g", 0.1551, 0.3557, 0], ["Ti", "2b", 0, 0, 0.5], ["Rh", "2d", 0, 0.5, 0.5], ["Rh", "4g", 0.1741, 0.103, 0], ["Rh", "4h", 0.1011, 0.7616, 0.5]]}}, "values": {"formation_energy_eV_per_atom": -0.885, "energy_above_hull_meV_per_atom": 0, "cohesive_energy_eV_per_atom": 6.29, "band_gap_eV": 0.0, "states_at_fermi_level_per_eV_per_atom": 0.45, "unenhanced_sommerfeld_coefficient_mJ_per_K2_per_mol_of_atoms": 1.05, "density_g_per_cm3": 9.87, "volume_Å3_per_atom": 15.67, "magnetic_order": "none", "dimensions_of_bonding": 3, "is_polar": false, "nearest_neighbours_Å": {"Ti–Rh": 2.57, "Zr–Rh": 2.7}, "neighbours": {"Zr": "10 Rh at 2.70 to 2.90 Å and 2 Ti at 3.21 Å", "Ti": "8 Rh (4 at 2.57, 2 at 2.64 and 2 at 2.78 Å) and 4 Zr at 3.21 Å", "Rh1": "4 Zr at 2.76 Å, 2 Ti at 2.78 Å and 6 Rh (2 at 2.86 and 4 at 2.96 Å) [cuboctahedron]", "Rh2": "2 Ti at 2.57 Å, 4 Zr at 2.72 to 2.90 Å and 7 Rh (4 at 2.96, 2 at 2.98 and 1 at 2.99 Å)", "Rh3": "1 Ti at 2.64 Å, 4 Zr (2 at 2.70 and 2 at 2.81 Å) and 7 Rh at 2.79 to 2.98 Å [cuboctahedron]"}, "shortest_distances_of_other_pairs_Å": {"Zr–Zr": 3.6}, "lowest_mixture_of_other_formulas": [{"formula": "Zr3Rh5", "space_group": "Cmcm", "share_of_atoms": 0.667, "formation_energy_eV_per_atom": -0.865, "structure_is_from": "the Materials Project"}, {"formula": "Ti3Rh5", "space_group": "Pbam", "share_of_atoms": 0.333, "formation_energy_eV_per_atom": -0.838, "structure_is_from": "the Materials Project"}], "energy_above_that_mixture_meV_per_atom": -29}, "notes_on_the_results": {"notes": ["The relaxed crystal is itself among the listed phases, one built by analogy with a form of Zr₂Rh₅Sn.", "No lower state came from starting with parallel spins."]}, "run_times": {"relaxation_and_ground_state": ["The learned potential PET-MAD, first guess at the structure, which DFT may not use (16 atoms): 10 s on 4 vCPUs (AMD EPYC).", "r²SCAN single point, 2 runs (16 atoms): 14 s (140 k-points, light settings) and 21 s (40 k-points, spin-polarised) on 4 vCPUs (AMD EPYC).", "r²SCAN single point, 3 runs (16 atoms): from 9 s (140 k-points, spin-polarised, light settings) to 11 s (378 k-points) on 16 vCPUs (AMD EPYC), summing to 31 s.", "r²SCAN relaxation (16 atoms, 168 k-points, 5 steps): 14 s on 16 vCPUs (AMD EPYC).", "r²SCAN single point with band energies (16 atoms, 180 k-points, bands at 158 k-points): 19 s on 16 vCPUs (AMD EPYC).", "Together these used 20 vCPU-minutes."]}}